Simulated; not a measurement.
{"material": "amorphous Ge₂₄Sn₁₁Se₃₈Te₂₇", "nominal_atomic_percent": {"Ge": 24.0, "Se": 38.0, "Sn": 11.0, "Te": 27.0}, "how_its_cells_were_made": "A learned potential (a NEP) cooled 6 melts of about 100 atoms (starting temperature 1200 K) at 0.7 K/ps, under 0.3 GPa, and another, PET-MAD, annealed them. VASP, in r²SCAN+rVV10 without spin, then relaxed each glass's atoms and volume at 0 K. The melts were cooled under a load, which was chosen to bring six trial glasses near their measured densities. So fast a quench leaves more disorder than a real glass has, and the composition may really crystallise or unmix.", "cell": "Number 6 of 6. One cell's values scatter about the glass's.", "atoms_in_the_cell": {"Ge": 24, "Se": 38, "Sn": 11, "Te": 27}, "structure": {"method": "A learned potential's quench, last relaxed in r²SCAN+rVV10 by our DFT code.", "cubic_cell_side_angstrom": 14.651, "positions_angstrom": {"Ge": [[13.39, 9.95, 1.01], [10.21, 11.07, 14.15], [10.91, 6.98, 5.87], [7.54, 13.77, 2.01], [4.59, 13.94, 5.44], [9.5, 0.31, 4.79], [6.36, 2.42, 5.19], [7.59, 3.51, 11.96], [12.49, 5.24, 3.01], [6.94, 3.55, 8.64], [2.09, 11.46, 14.64], [12.72, 14.06, 8.89], [1.49, 5.4, 9.36], [3.33, 10.58, 11.45], [14.09, 2.03, 0.71], [4.52, 13.99, 13.6], [5.57, 5.89, 4.19], [3.65, 10.56, 5.33], [13.04, 7.69, 8.36], [2.95, 2.67, 14.44], [10.48, 11.75, 10.42], [11.39, 12.5, 2.92], [8.58, 7.75, 13.48], [13.04, 14.35, 5.56]], "Se": [[0.46, 0.91, 5.9], [10.98, 6.71, 1.97], [8.91, 1.16, 2.68], [11.33, 1.29, 5.96], [6.55, 12.52, 5.69], [9.0, 11.92, 12.28], [12.92, 12.44, 6.96], [5.84, 7.81, 2.69], [13.63, 14.54, 14.52], [10.96, 9.56, 9.71], [9.39, 12.95, 8.69], [6.67, 5.19, 10.29], [12.59, 12.68, 10.89], [7.91, 5.82, 14.64], [13.32, 13.87, 3.26], [0.59, 11.22, 1.81], [11.89, 10.17, 2.86], [7.86, 0.97, 6.41], [3.69, 12.97, 0.93], [13.92, 3.47, 13.5], [2.1, 8.86, 5.02], [9.01, 9.36, 0.62], [5.13, 3.25, 7.04], [5.42, 6.7, 6.4], [12.48, 8.73, 6.13], [2.94, 12.61, 4.31], [4.98, 1.0, 3.85], [10.67, 1.2, 12.11], [9.75, 12.58, 4.65], [2.33, 3.18, 9.3], [12.5, 10.78, 13.59], [3.52, 4.94, 3.58], [12.89, 3.23, 9.05], [11.96, 4.93, 5.31], [3.81, 10.71, 7.67], [0.62, 14.3, 9.52], [5.16, 12.38, 11.92], [3.82, 14.57, 7.54]], "Sn": [[10.5, 4.97, 14.51], [13.46, 1.11, 12.11], [9.96, 10.52, 7.38], [1.55, 13.09, 7.15], [7.28, 8.41, 6.13], [6.21, 10.73, 13.94], [2.1, 8.39, 7.62], [3.23, 7.02, 1.94], [10.41, 1.56, 9.32], [6.17, 12.29, 8.44], [0.26, 1.94, 8.4]], "Te": [[14.13, 6.08, 10.96], [10.09, 13.35, 0.78], [12.29, 2.71, 2.48], [4.53, 5.97, 14.11], [1.92, 4.86, 13.49], [3.49, 9.37, 13.93], [6.66, 8.65, 12.01], [6.81, 0.41, 14.32], [7.29, 9.54, 8.64], [14.12, 7.54, 0.29], [7.23, 1.44, 10.1], [0.02, 9.87, 8.98], [9.15, 7.67, 4.11], [0.16, 6.47, 2.71], [2.84, 0.94, 12.48], [7.48, 4.18, 3.65], [9.85, 6.48, 8.23], [6.0, 10.21, 4.13], [5.44, 3.38, 0.07], [0.38, 8.63, 11.49], [10.43, 3.74, 11.55], [1.15, 12.0, 12.32], [0.39, 6.08, 7.08], [1.7, 2.06, 1.97], [10.8, 7.08, 12.42], [3.56, 6.96, 9.56], [9.19, 3.95, 7.29]]}}, "density": {"method": "The volume that VASP's r²SCAN+rVV10 gave after the learned potential's quench.", "known_error": "It was about 4% under the measured density in 32 chalcogenide glasses and films.", "g_per_cm3": 5.01}, "thermal_conductivity": {"method": "Calculated by the harmonic theory of Allen and Feldman, in r²SCAN+rVV10 without spin, by our plane-wave PAW DFT code. That relaxed the cell's atoms again at its volume, to 0.003 eV/Å, and found its force constants by perturbation theory, at 300 eV and Γ. They were interpolated to 4×4×4 wavevectors, with the long-ranged forces of the Born charges. A mode's diffusivity sums its couplings to the others by the heat flux, and we gave that sum's delta function a Gaussian's standard deviation of 0.35 meV, which is four spacings of the lower half of the modes. The modes have Bose–Einstein statistics, and the structure is frozen at every temperature. Anharmonicity, the long free paths of sound waves, any electrons' heat and a film's interfaces are left out.", "known_error": "It usually reads low, and it failed its check on changes. For about 35 chalcogenide glasses and films at room temperature, it gave a median of about 0.75 of the measured value, and 0.6 to 1.15 for eight in ten. Most bulk selenides read about 0.7, as did Ge₂Sb₂Te₅, the best-measured film, while one laboratory's films and two Te-rich glasses mostly read high. It followed the changes among bulk Ge–Ga–Se glasses, but among like tellurides it did worse than assuming none. Other temperatures are unchecked, and many such glasses soften or crystallise below 600 K.", "at_300_k_w_per_m_k": 0.138, "along_x_y_and_z_at_300_k_w_per_m_k": [0.165, 0.143, 0.108], "by_temperature_w_per_m_k": {"100 K": 0.128, "150 K": 0.134, "200 K": 0.136, "250 K": 0.138, "300 K": 0.138, "400 K": 0.139, "500 K": 0.14, "600 K": 0.14}}, "dielectric_response": {"method": "Perturbation theory in r²SCAN+rVV10 by our DFT code, on one shifted k-point, with the ions' part from the harmonic modes at Γ. One soft mode can dominate that part in a cell.", "known_error": "These weren't checked against measurements, and defect levels in a quenched cell's gap can inflate them. In 99 chalcogenide cells the electronic constant was a median 6% above that of a method in VASP, and the static one 9%. In this cell, the program warned that the k-points may be too few for this response.", "electronic_dielectric_constant": 11.0, "static_dielectric_constant": 29.9, "mean_born_charges_e": {"Ge": 2.35, "Se": -1.88, "Sn": 2.9, "Te": -0.62}}, "run_times": ["r²SCAN+rVV10 relaxation, perturbation theory with a field and Allen–Feldman sums in our DFT code (100 atoms): 1,169 s on 16 vCPUs (AMD EPYC)."]}